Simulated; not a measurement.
{"formula": "Cs2IF", "space_group": "P4/nmm", "property": "Bader charges", "method": {"name": "r²SCAN+rVV10, with Bader's analysis of the density", "program": "our DFT code", "known_error": "In our tests on over 100 crystals, our DFT code's and VASP's mean charges of an element differed by 0.01 e in the median, and by about 0.3 e at most, in perchlorates, where our DFT code's match a calculation with all the electrons."}, "notes": ["A Bader charge is not an oxidation state: in a salt it's usually smaller, and in an alloy it also counts how the atoms share the space.", "Our own script averages the atoms' charges, and gives any maximum of the density on a bond between two like atoms of a non-metal or metalloid to those atoms.", "The values leave out spin–orbit coupling.", "The remaining notes are on the crystal's structure and ground state.", "The gap of a halide in r²SCAN+rVV10 is typically 25 to 35% too narrow, by our tests.", "With spin–orbit coupling a gap in r²SCAN+rVV10 is usually too narrow, so it needn't be nearer the real one than the gap without."], "structure": {"origin_choice": 2, "cell": {"a": 5.487, "c": 10.773}, "sites": [["Cs", "2a", 0.75, 0.25, 0], ["Cs", "2c", 0.25, 0.25, 0.3421], ["I", "2c", 0.25, 0.25, 0.7067], ["F", "2c", 0.25, 0.25, 0.0894]], "relaxed_in": "r²SCAN+rVV10", "starting_structure": "a calculated one from the Alexandria database"}, "values": {"mean_charges_e": {"Cs": 0.85, "I": -0.81, "F": -0.88}, "mean_basin_volumes_Å3": {"Cs": 38.7, "I": 61.9, "F": 17.6}}, "ground_state": {"method": "r²SCAN+rVV10", "program": "our DFT code", "energy_above_hull_meV_per_atom": 13, "magnetic_order": "none"}, "notes_on_the_results": {"notes": ["The basins leave out 3% of the cell, where the density is under 0.001 electrons per bohr³."]}, "run_times": {"this_property": ["Our DFT code, r²SCAN+rVV10 single point with Bader charges (8 atoms, 128 k-points): 18 s on 4 vCPUs (Intel Xeon)."]}}